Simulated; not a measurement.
{"formula": "PaHTe2", "space_group": "R3m", "property": "orbital make-up of the electronic states", "method": {"name": "r²SCAN+rVV10, with Löwdin's projections of the states", "program": "our DFT code", "known_error": "In our tests on 61 crystals, our DFT code and VASP agreed within 0.05 eV on a centre and 1 point on a share nine times in ten, but another choice of orbitals often changes a share by 10 to 60% of itself, and typically moves a centre by 0.1 eV, or by 0.3 for an early metal's d and 0.7 for a metal's p."}, "notes": ["Our DFT code projects the states on free atoms' orbitals, made orthogonal by Löwdin's method, and our own script averages over energy, so counts and shares are approximate.", "A shell's centre is the mean energy of the middle 80% of its filled states, over all its element's atoms, and its marks are the means around their 10% and 90% points. Its count includes its share of the bonds, so a formally empty shell has one too.", "Energies are from the valence-band top, and states are counted down to −12 eV, or −17 for Pa 6d, Te 5s and Te 5p. A shell may have gaps between its marks, so its centre is a mean and needn't be a level. Weight in a distant band can pull a mark far out, and the centre too.", "In reality the 5f states of Pa are much changed by spin–orbit coupling and by correlation, which are left out, so their figures are only a rough guide.", "The shares of the highest filled and the lowest empty state are means over any states that are degenerate with them. Those within 0.3 eV can differ, since a flatter band nearby can outweigh that state.", "The rest of the states lies in shells that aren't named, such as most elements' outer s, or in no orbital, as between the atoms. Most metals' empty p shells aren't projected on, so their neighbours' counts and shares take in part of that weight.", "The d shell of Pa is wide enough to take in part of the neighbours' states, so its weight in the filled states can be too high.", "These states are calculated without spin–orbit coupling, which would split Te 5p.", "The remaining notes are on the crystal's structure and ground state.", "Few compounds of Pa have been made, so a missing competing phase is likelier than usual.", "Without spin–orbit coupling, a narrow gap in r²SCAN+rVV10 of a compound of Sb, Te, Hg or Tl can be too wide as well as too narrow.", "With spin–orbit coupling a gap in r²SCAN+rVV10 is usually too narrow, so it needn't be nearer the real one than the gap without."], "structure": {"cell": {"a": 4.005, "c": 21.947}, "sites": [["Pa", "3a", 0, 0, 0], ["H", "3a", 0, 0, 0.3332], ["Te", "3a", 0, 0, 0.5751], ["Te", "3a", 0, 0, 0.758]], "relaxed_in": "r²SCAN+rVV10", "starting_structure": "a calculated one from the Alexandria database"}, "values": {"filled_shells": {"Pa 6d": {"electrons_per_atom": 3.1, "centre_eV": null, "lower_mark_eV": null, "upper_mark_eV": -0.7}, "Pa 5f": {"electrons_per_atom": 1.6, "centre_eV": -0.98, "lower_mark_eV": -3.0, "upper_mark_eV": -0.3}, "H 1s": {"electrons_per_atom": 1.0, "centre_eV": -3.85, "lower_mark_eV": -4.8, "upper_mark_eV": -1.5}, "Te 5s": {"electrons_per_atom": 1.7, "centre_eV": -9.95, "lower_mark_eV": -10.5, "upper_mark_eV": -7.2}, "Te 5p": {"electrons_per_atom": 4.0, "centre_eV": -1.49, "lower_mark_eV": -3.1, "upper_mark_eV": -0.4}}, "shares_within_0.3_eV_of_the_valence_band_top_percent": {"Te 5p": 65, "Pa 5f": 28, "Pa 6d": 4, "Te 5s": 2, "the rest": 2}, "shares_within_0.3_eV_of_the_conduction_band_bottom_percent": {"Pa 5f": 94, "Pa 6d": 4, "Te 5p": 1, "the rest": 1}, "shares_of_the_highest_filled_state_percent": {"Te 5p": 55, "Pa 5f": 41, "Te 5s": 2, "the rest": 2}, "shares_of_the_lowest_empty_state_percent": {"Pa 5f": 88, "Pa 6d": 10, "Te 5p": 1, "the rest": 1}}, "ground_state": {"method": "r²SCAN+rVV10", "program": "our DFT code", "energy_above_hull_meV_per_atom": 0, "magnetic_order": "none"}, "notes_on_the_results": {"notes": ["Part of Pa 6d lies far down, among the s bands, which pull its lower mark down to −9.0 eV, and can pull its centre too, which comes out at −2.99 eV, so neither is given as a value."]}, "run_times": {"this_property": ["Our DFT code, r²SCAN+rVV10 single point with density of states (4 atoms, 8×8×8 k-mesh, 16×16×16 k-mesh for the density of states): 20 s on 16 vCPUs (Intel Xeon)."]}}